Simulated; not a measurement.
{"formula": "MnRh2Ir8", "space_group": "C2/m", "property": "plasma frequency and Fermi velocity", "method": {"name": "r²SCAN", "program": "The DFT code and BoltzTraP2 26.3.1", "known_error": "In our tests on 28 metals, its plasma frequencies missed the measured ones by 13% in the median and were mostly too high, most of all in the magnets Fe and FeSn, at 1.7 and 2.6 times the measured."}, "notes": ["BoltzTraP2 interpolated the bands from 7676 irreducible k-points. The sums over the Fermi surface are at 300 K, without spin–orbit coupling. The plasma frequency is Drude's, unscreened. All electrons are taken to have one mean free path λ, which isn't calculated. Correlations that make electrons heavier are left out.", "These are the figures of the magnetic order that is given, and can change much with that order.", "The remaining notes are on the crystal's structure and ground state.", "r²SCAN can give a metal moments that are too large, or that the real one lacks, and can choose the wrong order."], "caution": "The crystal's structure or ground state is in some doubt; see the notes after the results.", "values": {"plasma_frequency_eV": 4.83, "rms_fermi_velocity_1e5_m_per_s": 3.69, "resistivity_times_mean_free_path_1e-16_ohm_m2": 8.53, "lowest_plasma_frequency_eV": 4.36, "highest_plasma_frequency_eV": 5.26, "resistivity_times_mean_free_path_along_best_axis_1e-16_ohm_m2": 7.23, "resistivity_times_mean_free_path_along_worst_axis_1e-16_ohm_m2": 10.3, "spin_polarisation_of_current_percent": 20}, "structure": {"cell": {"a": 13.796, "b": 3.824, "c": 6.058, "beta": 105.28}, "sites": [["Mn", "2a", 0, 0, 0], ["Rh", "4i", 0.2725, 0, 0.3616], ["Ir", "4i", 0.0905, 0, 0.4553], ["Ir", "4i", 0.1815, 0, 0.9078], ["Ir", "4i", 0.3646, 0, 0.8191], ["Ir", "4i", 0.4553, 0, 0.2716]], "relaxed_in": "r²SCAN", "starting_structure": "a calculated one from the Alexandria database"}, "ground_state": {"method": "r²SCAN", "program": "dft", "energy_above_hull_meV_per_atom": 19, "magnetic_order": "ferromagnetic", "kind_of_order_is_decided_in_this_method": false}, "notes_on_the_results": {"notes": ["The plasma frequency is 5.26 eV along b, 4.83 at 24° from [101] and 4.36 at 20° from [10−1], with a root mean square of 4.83.", "The resistivity times λ is 7.23 × 10⁻¹⁶ Ω m² along b, 8.62 at 31° from [101] and 10.3 at 13° from [10−1], with a harmonic mean of 8.53.", "The mean plasma frequency is 3.75 eV for the majority spin and 3.05 eV for the minority spin, which add in squares. In these sums the two spins have 0.48 and 0.43 states per eV and atom, with root-mean-square velocities of 3.94 and 3.40 × 10⁵ m/s. With one relaxation time, the current's spin polarisation is 20%, in favour of the majority spin.", "The remaining notes are on the crystal's structure and ground state.", "The magnetic order is undecided, since the lowest states are too close to rank with confidence."]}, "run_times": {"this_property": ["r²SCAN single point with band energies, 32 runs (11 atoms, 588 k-points, spin-polarised): from 32 s (bands at 152 k-points) to 67 s (bands at 320 k-points) on 16 vCPUs (AMD EPYC), summing to 27 min.", "BoltzTraP2, band interpolation and Boltzmann transport, 4 runs (11 atoms): from 5 s (19 bands, 152 irreducible k-points) to 48 s (21 bands, 2,799 irreducible k-points) on 4 vCPUs (AMD EPYC), summing to 72 s.", "BoltzTraP2, band interpolation and Boltzmann transport (11 atoms, 21 bands, 7,676 irreducible k-points): 2.9 min on 32 vCPUs (AMD EPYC).", "Together these used 8.9 vCPU-hours."]}}